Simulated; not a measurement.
{"formula": "K2Zr3OF12", "space_group": "R-3m", "property": "large polarons", "method": {"name": "r²SCAN, by Fröhlich's model and Feynman's solution of it, from the band masses, the Born charges and the vibrations at Γ", "program": "dft", "known_error": "In our tests on six simple semiconductors and halides, the electrons' coupling lay within 20% of the value that follows from measurements in five (listed by Devreese, arXiv:cond-mat/0004497) and was half of it in CuCl (whose measured phonon we took from memory), and holes, edges of d or f bands and compounds of Pb, Bi or Po weren't tested."}, "notes": ["Masses are in electron masses, at the polar phonons' energy from each band edge, and α is the Fröhlich coupling. The model leaves out short-range forces, which can trap a carrier whatever its α.", "Here k is in the reciprocal vectors of the cell that is given.", "The remaining notes are on the crystal's structure and ground state.", "The gap of a halide in r²SCAN is typically 25 to 35% too narrow, by our tests."], "caution": "Some of these results are doubtful; see the notes after them.", "values": {"electron_frohlich_coupling": null, "electron_polaron_binding_meV": null, "electron_polaron_mass_m_e": null, "hole_frohlich_coupling": 30.4, "hole_polaron_binding_meV": null, "hole_polaron_mass_m_e": null, "mean_longitudinal_polar_phonon_meV": 51}, "structure": {"cell": {"a": 7.697, "c": 28.701}, "sites": [["K", "3a", 0, 0, 0], ["K", "3b", 0, 0, 0.5], ["K", "6c", 0, 0, 0.1371], ["Zr", "18h", 0.1513, 0.8487, 0.2707], ["O", "6c", 0, 0, 0.286], ["F", "18f", 0.349, 0, 0], ["F", "18h", 0.1118, 0.8882, 0.5914], ["F", "18h", 0.1442, 0.8558, 0.2016], ["F", "18h", 0.162, 0.838, 0.9228]], "relaxed_in": "r²SCAN", "starting_structure": "a measured one from the Crystallography Open Database"}, "ground_state": {"method": "r²SCAN", "program": "dft", "energy_above_hull_meV_per_atom": 0, "magnetic_order": "none"}, "notes_on_the_results": {"notes": ["ε∞ is 2.49 and ε₀ is 9.79, and 1/ε∞ − 1/ε₀, as a mean over directions, is 0.298. The longitudinal polar modes that screen most lie between 23 and 85 meV. One mean stands for them only roughly.", "Electrons, at the zone-boundary point k = (0, 0, 1.5): the conductivity mass is 66, and α uses ⟨√m⟩² = 41, over 2 bands. Summed over the polar modes, α is 32.31, and with a mean phonon of 51 meV the length √(ħ/2mω) is 1.4 Å. The polaron is bound by 5810 meV, and its mass is 1800000. The bands' mixing, which is left out, would make the polaron heavier. By direction and band, the masses run from about 4.3 to 120 or more, so one mass stands for them only roughly. The polaron's binding and mass are unsure, since so strongly coupled a carrier may well trap itself and hop, which a large polaron's model doesn't describe. None of these numbers for the electrons counts as a value, since in r²SCAN another valley at a point near k = (0.35, 0.35, 0), or a flat stretch of the band, lies within 0.05 eV of their edge, and the model leaves that out.", "Holes, at a point near k = (0.17, 0.08, 1.33): the conductivity mass is 29, and α uses ⟨√m⟩² = 36. Summed over the polar modes, α is 30.36, and with a mean phonon of 51 meV the length √(ħ/2mω) is 1.4 Å. The polaron is bound by 5110 meV, and its mass is 730000. With the band's anisotropy, the coupling is taken to add to the polaron's mass as α = 33.89 would in a round band. By direction and band, the masses run from about 18 to 92 or more, so one mass stands for them only roughly. The polaron's binding and mass count as no value, since so strongly coupled a carrier may well trap itself and hop, which a large polaron's model doesn't describe."]}, "run_times": {"this_property": ["r²SCAN DFPT Γ-point phonons, permittivity and Born charges with their ground state (36 atoms, 25 k-points, further k-points of its own for the field's response): 87 s on 16 vCPUs (AMD EPYC).", "r²SCAN single point with band energies, 4 runs (36 atoms, 25 k-points): from 11 s (bands at 19 k-points) to 83 s (bands at 393 k-points) on 16 vCPUs (AMD EPYC), summing to 2.2 min.", "r²SCAN single point with band energies (36 atoms, 25 k-points, bands at 1 k-point): 13 s on 4 vCPUs (AMD EPYC).", "Together these used 59 vCPU-minutes."]}}